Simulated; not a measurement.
{"formula": "Ca2ZnO3", "space_group": "Immm", "property": "effective masses", "method": {"name": "r²SCAN without spin–orbit coupling or phonons, as the bare bands' conductivity masses, averaged over each edge's carriers at 300 K", "program": "The DFT code and BoltzTraP2 26.3.1", "known_error": "In our tests against HSE06 with spin–orbit coupling, r²SCAN's mean masses were 8% off for the electrons of 12 semiconductors and 13% off for the holes of nine, which were mostly too light."}, "notes": ["A carrier's mass is the harmonic mean over directions.", "The distance to the next band is the least at one k-point, among the states within 0.1 eV of the edge.", "Coordinates of k are in the reciprocal axes of the conventional cell.", "The remaining notes are on the crystal's structure and ground state.", "The gap in r²SCAN is typically 20 to 30% too narrow, by our tests."], "caution": "Some of these results are doubtful; see the notes after them.", "values": {"electron_mass_mₑ": 0.39, "electron_masses_by_direction_mₑ": {"along a": 0.36, "along b": 0.41, "along c": 0.42}, "electron_density_of_states_mass_mₑ": 0.39, "effective_density_of_conduction_states_at_300_K_per_cm3": 6e+18, "conduction_bottom_at": "Γ", "distance_to_the_next_conduction_band_eV": 2.46, "hole_mass_mₑ": 1.7, "hole_masses_by_direction_mₑ": {"along b": 0.9, "along a": 2.2, "along c": 5.2}, "hole_density_of_states_mass_mₑ": 7.9, "effective_density_of_valence_states_at_300_K_per_cm3": 5.5e+20, "valence_top_at": "near k = (0, 0, 0.5)", "distance_to_the_next_valence_band_eV": 0.03}, "structure": {"cell": {"a": 3.251, "b": 4.703, "c": 9.702}, "sites": [["Ca", "4i", 0, 0, 0.3353], ["Zn", "2a", 0, 0, 0], ["O", "2d", 0.5, 0, 0.5], ["O", "4j", 0.5, 0, 0.1529]], "relaxed_in": "r²SCAN", "starting_structure": "a calculated one from the Alexandria database"}, "ground_state": {"method": "r²SCAN", "program": "dft", "energy_above_hull_meV_per_atom": 90, "magnetic_order": "none"}, "notes_on_the_results": {"notes": ["HSE06 puts the valence top at zone-boundary point k = (0.5, 0.5, 0), so the holes' masses may differ from these.", "The remaining notes are on the crystal's structure and ground state.", "The crystal's relaxation began in space group C2/m with 6 atoms in the primitive cell, and ended within 0.03 Å of the higher symmetry of space group Immm."]}, "run_times": {"this_property": ["r²SCAN single point with band energies, 6 runs (6 atoms, 128 k-points): from 6 s (bands at 1 k-point) to 14 s (bands at 294 k-points) on 4 vCPUs (AMD EPYC), summing to 64 s.", "BoltzTraP2, band interpolation and Boltzmann transport (6 atoms, 5 bands, 707 irreducible k-points): 19 s on 4 vCPUs (AMD EPYC).", "Together these used 5.5 vCPU-minutes."]}}